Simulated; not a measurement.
{"material": "amorphous La₀.₆Ga₀.₄O₁.₅ on Si", "family": "amorphous insulators on silicon, germanium and other cubic channels", "design": {"channel": "Si", "host": "La", "guest": "Ga", "share": 0.4, "nitrogen": 0}, "what": "one cell of amorphous La₀.₆Ga₀.₄O₁.₅", "formula": "Ga16La24O60", "method": "Quenched from the melt with the learned potential PET-MAD, which also gave the vibrations, and relaxed with its cell in r²SCAN (our DFT code). The gap with vibrations is from one snapshot, so its difference from the gap at rest is noisy. A gap is at Γ. It passes over one filled level for every 20 anions, and up to as many empty ones that are spread over fewer than ten atoms. The optical permittivity is from r²SCAN in VASP.", "check_against_measurements": {"summary": "This method failed its check, against internal photoemission from one group on 12 channels and photoemission from seven groups on silicon. Between channels, a change in the insulator's conduction edge over the channel's valence edge was 0.68 eV off (root mean square), where 0.5 was allowed and predicting no change gives 0.70. A change of insulator was 0.69 eV off for electrons, against 0.64, and 0.87 for holes, against 0.92. Without silica, both were about twice as far off as predicting no change. Against internal photoemission, the conduction edges of insulators other than silica lay 0.5 eV too low on silicon, on average, and 0.5 eV too high on germanium. Barriers for holes were 0.7 eV too high on average, and Al₂O₃'s and HfO₂'s on silicon 0.9 to 2.3 eV too high. Nine of the alloy channels weren't compared, SiGe among them. The channel's gap, which the barrier for electrons subtracts, is unchecked, as are the density, the permittivity and the bonds.", "properties": {}}, "caveats": ["By our own rule, a cell is partly crystallised if its cations' strongest Bragg peak is over half a perfect crystal's. Glassy ones have 0.15 to 0.4 of it, and some lie between.", "The hybrid's gaps of these glasses can miss those of real films by about 2 eV either way. Silica's is 9.9 eV against a measured 8.9 (Afanas'ev and Stesmans, 2000)."], "quench_ps": 13.8, "partly_crystallised": false, "density_g_cm3": 5.6, "optical_permittivity_zz": 3.797, "gap_ev": {"r2scan": 3.643, "hse06": 4.65, "dielectric_dependent_pbe0": 5.507, "dielectric_dependent_pbe0_with_vibrations": 5.391}, "cations": {"Ga": {"anions_around": 4.188, "median_bond_angstrom": 1.859}, "La": {"anions_around": 6.25, "median_bond_angstrom": 2.465}}, "largest_force_left_ev_angstrom": 0.021, "structure_from_learned_potential": {"lattice_angstrom": [[11.676, 0.0, 0.0], [0.0, 11.676, 0.0], [0.0, 0.0, 11.676]], "sites_fractional": [["Ga", 0.817, 0.5196, 0.0236], ["Ga", 0.1718, 0.1787, 0.5908], ["Ga", 0.2848, 0.7915, 0.7818], ["La", 0.0804, 0.9782, 0.8332], ["La", 0.9983, 0.6238, 0.8589], ["O", 0.9552, 0.5121, 0.2935], ["O", 0.5583, 0.0396, 0.8782], ["Ga", 0.6883, 0.5379, 0.7908], ["O", 0.5365, 0.7288, 0.3201], ["O", 0.8088, 0.1027, 0.4481], ["O", 0.1693, 0.1991, 0.2192], ["O", 0.0323, 0.8722, 0.0787], ["O", 0.593, 0.6606, 0.7274], ["Ga", 0.2575, 0.2274, 0.0947], ["O", 0.3181, 0.6279, 0.7559], ["O", 0.1513, 0.7721, 0.877], ["O", 0.4259, 0.4321, 0.5613], ["O", 0.059, 0.1111, 0.9698], ["La", 0.0384, 0.3246, 0.3928], ["O", 0.8952, 0.3939, 0.5197], ["La", 0.9617, 0.6981, 0.2319], ["O", 0.9945, 0.7493, 0.6771], ["Ga", 0.8132, 0.2818, 0.1282], ["O", 0.1497, 0.7349, 0.3317], ["La", 0.349, 0.7783, 0.2855], ["O", 0.8759, 0.6685, 0.0285], ["La", 0.6838, 0.2072, 0.8542], ["La", 0.3734, 0.3596, 0.3694], ["O", 0.7204, 0.5998, 0.4585], ["O", 0.3362, 0.3346, 0.7752], ["O", 0.7566, 0.4324, 0.1425], ["O", 0.5238, 0.4715, 0.7995], ["O", 0.3059, 0.0982, 0.5984], ["La", 0.3978, 0.413, 0.9611], ["O", 0.2773, 0.9584, 0.8378], ["La", 0.7345, 0.4277, 0.35], ["La", 0.0254, 0.0756, 0.1531], ["La", 0.6172, 0.8661, 0.7654], ["O", 0.3505, 0.1334, 0.0101], ["O", 0.6273, 0.9967, 0.363], ["La", 0.0885, 0.821, 0.5144], ["O", 0.7411, 0.3866, 0.7532], ["O", 0.2615, 0.8401, 0.6285], ["O", 0.4551, 0.989, 0.1873], ["O", 0.1049, 0.5948, 0.526], ["Ga", 0.8738, 0.8534, 0.6903], ["Ga", 0.4646, 0.6337, 0.8257], ["La", 0.599, 0.6496, 0.1157], ["O", 0.4371, 0.7977, 0.8343], ["O", 0.7622, 0.7456, 0.2116], ["La", 0.0232, 0.2891, 0.8684], ["O", 0.5396, 0.2236, 0.7], ["O", 0.4716, 0.1754, 0.3696], ["Ga", 0.3607, 0.9523, 0.5752], ["O", 0.9463, 0.2673, 0.2117], ["O", 0.6701, 0.3203, 0.5108], ["O", 0.9193, 0.7634, 0.426], ["O", 0.4502, 0.6022, 0.9858], ["O", 0.6836, 0.549, 0.9503], ["La", 0.4256, 0.9226, 0.9994], ["La", 0.7187, 0.8067, 0.3944], ["La", 0.5205, 0.5986, 0.4921], ["O", 0.7444, 0.8469, 0.6042], ["O", 0.839, 0.8918, 0.8399], ["O", 0.3785, 0.3236, 0.1568], ["O", 0.2906, 0.8127, 0.0994], ["Ga", 0.474, 0.3663, 0.6942], ["La", 0.5199, 0.1865, 0.1371], ["La", 0.8959, 0.5975, 0.5622], ["La", 0.6089, 0.1352, 0.5311], ["O", 0.1882, 0.3358, 0.9974], ["O", 0.365, 0.9319, 0.4169], ["O", 0.9717, 0.9688, 0.6332], ["O", 0.6137, 0.8153, 0.0155], ["O", 0.8287, 0.2135, 0.9902], ["O", 0.5416, 0.4657, 0.3377], ["O", 0.5072, 0.9694, 0.6264], ["O", 0.3379, 0.6105, 0.4137], ["O", 0.8299, 0.6034, 0.7504], ["Ga", 0.1527, 0.7731, 0.0398], ["Ga", 0.7559, 0.0792, 0.3019], ["Ga", 0.788, 0.329, 0.6157], ["La", 0.805, 0.8628, 0.0412], ["O", 0.0699, 0.4601, 0.7693], ["O", 0.7063, 0.2135, 0.232], ["O", 0.8409, 0.9956, 0.2037], ["O", 0.1895, 0.4501, 0.3146], ["O", 0.0493, 0.142, 0.4927], ["O", 0.2017, 0.3182, 0.5203], ["Ga", 0.4692, 0.0208, 0.3371], ["Ga", 0.9152, 0.0983, 0.5643], ["O", 0.1104, 0.626, 0.0811], ["Ga", 0.1834, 0.5885, 0.3901], ["La", 0.3752, 0.1307, 0.7977], ["La", 0.0842, 0.4405, 0.1368], ["La", 0.2258, 0.4778, 0.6548], ["O", 0.9482, 0.4449, 0.9809], ["O", 0.1204, 0.1627, 0.7393], ["O", 0.5507, 0.2849, 0.9754], ["O", 0.8286, 0.1821, 0.67]]}, "structure_after_r2scan": {"lattice_angstrom": [[11.81, 0.183, -0.037], [0.183, 11.786, 0.032], [-0.037, 0.032, 11.526]], "sites_fractional": [["Ga", 0.8187, 0.5177, 0.0233], ["Ga", 0.1667, 0.1811, 0.59], ["Ga", 0.2823, 0.7937, 0.7826], ["La", 0.083, 0.9866, 0.8315], ["La", 0.9932, 0.6308, 0.861], ["O", 0.9713, 0.5143, 0.2915], ["O", 0.562, 0.0409, 0.885], ["Ga", 0.6861, 0.5353, 0.7871], ["O", 0.5347, 0.7224, 0.3147], ["O", 0.8133, 0.0895, 0.4445], ["O", 0.1749, 0.1995, 0.2213], ["O", 0.0282, 0.8722, 0.0806], ["O", 0.5889, 0.6597, 0.724], ["Ga", 0.2603, 0.2264, 0.0943], ["O", 0.3153, 0.6296, 0.7572], ["O", 0.1474, 0.7794, 0.8732], ["O", 0.4217, 0.4306, 0.5627], ["O", 0.0606, 0.1153, 0.9739], ["La", 0.0424, 0.3304, 0.3869], ["O", 0.8891, 0.3864, 0.5132], ["La", 0.959, 0.6995, 0.2331], ["O", 0.9808, 0.7456, 0.6762], ["Ga", 0.8172, 0.2831, 0.1282], ["O", 0.145, 0.7357, 0.3297], ["La", 0.3477, 0.7803, 0.2891], ["O", 0.8662, 0.668, 0.0314], ["La", 0.6862, 0.2084, 0.8537], ["La", 0.3752, 0.3472, 0.3747], ["O", 0.7175, 0.5924, 0.4615], ["O", 0.3415, 0.3339, 0.7794], ["O", 0.7637, 0.4349, 0.1472], ["O", 0.5234, 0.4719, 0.7975], ["O", 0.299, 0.0986, 0.6005], ["La", 0.4032, 0.4144, 0.9644], ["O", 0.2774, 0.9617, 0.8394], ["La", 0.7252, 0.4184, 0.3514], ["La", 0.0329, 0.0753, 0.1589], ["La", 0.6157, 0.8618, 0.7751], ["O", 0.3526, 0.1306, 0.0095], ["O", 0.6339, 0.994, 0.3562], ["La", 0.0836, 0.8093, 0.5195], ["O", 0.7372, 0.3849, 0.7452], ["O", 0.2562, 0.8456, 0.6281], ["O", 0.4547, 0.9844, 0.1883], ["O", 0.1049, 0.5922, 0.5257], ["Ga", 0.8705, 0.8624, 0.6874], ["Ga", 0.4623, 0.6335, 0.8238], ["La", 0.6062, 0.6558, 0.1095], ["O", 0.433, 0.7962, 0.8347], ["O", 0.762, 0.7591, 0.2148], ["La", 0.022, 0.2949, 0.8711], ["O", 0.543, 0.2223, 0.6981], ["O", 0.4759, 0.168, 0.3738], ["Ga", 0.3569, 0.9541, 0.5795], ["O", 0.947, 0.2628, 0.2152], ["O", 0.6695, 0.302, 0.5049], ["O", 0.9117, 0.7563, 0.4296], ["O", 0.4538, 0.6022, 0.9869], ["O", 0.685, 0.542, 0.9485], ["La", 0.42, 0.9229, 0.0008], ["La", 0.7123, 0.7995, 0.3994], ["La", 0.5159, 0.5922, 0.4925], ["O", 0.7367, 0.874, 0.6074], ["O", 0.8409, 0.8931, 0.8409], ["O", 0.3811, 0.3169, 0.1575], ["O", 0.2852, 0.8175, 0.0998], ["Ga", 0.4755, 0.3641, 0.6954], ["La", 0.5215, 0.1778, 0.1349], ["La", 0.8955, 0.5869, 0.5646], ["La", 0.6213, 0.1165, 0.5379], ["O", 0.1922, 0.3369, 0.9965], ["O", 0.3777, 0.9284, 0.422], ["O", 0.9757, 0.9674, 0.632], ["O", 0.6174, 0.816, 0.0029], ["O", 0.8337, 0.2332, 0.9811], ["O", 0.536, 0.4578, 0.3436], ["O", 0.4979, 0.9748, 0.6418], ["O", 0.3341, 0.6238, 0.4215], ["O", 0.8249, 0.6008, 0.7514], ["Ga", 0.1507, 0.7776, 0.0383], ["Ga", 0.7588, 0.0787, 0.2971], ["Ga", 0.7852, 0.3211, 0.6102], ["La", 0.806, 0.8693, 0.0411], ["O", 0.0656, 0.4688, 0.7665], ["O", 0.7074, 0.2143, 0.2258], ["O", 0.8446, 0.0083, 0.1892], ["O", 0.2015, 0.4538, 0.3139], ["O", 0.0473, 0.1472, 0.4889], ["O", 0.1996, 0.3194, 0.5231], ["Ga", 0.4746, 0.0165, 0.339], ["Ga", 0.9192, 0.0978, 0.5607], ["O", 0.1101, 0.6316, 0.0737], ["Ga", 0.1858, 0.5901, 0.3894], ["La", 0.384, 0.1296, 0.7951], ["La", 0.0958, 0.4501, 0.1334], ["La", 0.2258, 0.4772, 0.6595], ["O", 0.9542, 0.4519, 0.9836], ["O", 0.1087, 0.169, 0.7369], ["O", 0.5517, 0.2828, 0.9756], ["O", 0.8253, 0.1751, 0.6671]]}, "run_times": ["r²SCAN and HSE06 on the channel's crystal in our DFT code (8 atoms): 26 s on 16 vCPUs (Intel Xeon).", "melt, quench and vibrations of the glass with PET-MAD, 6 runs (100 atoms): 925 to 2,149 s each on 4 vCPUs (AMD EPYC, Intel Xeon).", "r²SCAN relaxation of the glass in our DFT code, 6 runs (100 atoms): 144 to 600 s each on 16 vCPUs (AMD EPYC).", "levels of the glass in our DFT code, once with HSE06 and twice with dielectric-dependent PBE0, 6 runs (100 atoms): 343 to 1,923 s each on 16 vCPUs (AMD EPYC, Intel Xeon).", "melt and quench of the insulator on the channel with PET-MAD, 10 runs (214 atoms): 985 to 3,556 s each on 16 vCPUs (AMD EPYC).", "r²SCAN relaxation of the stack in our DFT code, 10 runs (214 atoms): 149 to 768 s each on 16 vCPUs (AMD EPYC, Intel Xeon)."]}